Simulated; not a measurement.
{"material": "amorphous SiO₂/largely crystalline HfO₂ with an oxide layer of 75% Ta and 25% Mo", "family": "dipole layers between amorphous silica and largely crystalline hafnia", "design": {"dopant": "Mo", "codopant": "Ta", "share": 75}, "added_cations_1e14_per_cm2": {"Mo": 1.81, "Ta": 5.44}, "method": "Learned potentials made this structure. NEP89 quenched the two films, and PET-MAD relaxed them, and then, with every mass set to 25 u, melted the middle of the stack at 5000 K, held it at 3200 K for 4.5 ps, cooled it to 1400 K in 9 ps and then to 100 K, and relaxed it. r²SCAN at 500 eV (PAW, Γ point, dipole correction) then relaxed it for up to 12 steps, towards 0.12 eV/Å. Atoms tagged 0 stayed where the potentials put them, and those tagged 2 moved as one body. The undoped stacks' and crystalline oxides' values were calculated beforehand in the DFT code, with the same PAW files. A threshold shift is the vacuum step of a blank, which is the same stack with a layer of HfO₂, less this stack's.", "check_against_measurements": "This method missed its check: for six elements, differences between mean shifts were 0.32 V off, where 0.25 was allowed and predicting no change gives 0.44. That supports a large change's direction, and not its size. The other quantities are unchecked. No measured shift was compared for Mo.", "limits": "There is no silicon channel, gate metal or fixed charge, and the layer was put at the interface by hand. The potentials have no explicit long-range electrostatics. PET-MAD's energies favour large dipoles more than r²SCAN's do, so it probably exaggerates differences between layers. The slab's free faces can set its gap. The melt's height is fixed by an assumed volume for each oxide, which the added thickness mostly repeats.", "note": "This is one small glass. Its step scatters from glass to glass by 0.6 to 1.2 V, depending on the layer, so only the mean of many is a prediction. A state's shares are as the DFT code divides it among the atoms, and another division would give other shares.", "zero_of_the_shifts": "The blank only adds HfO₂ to HfO₂, which should shift nothing, yet its vacuum step lies 0.26 ± 0.05 V from that of the stack with no layer, for an unknown cause. So the zero of these shifts is unsure by about that much, and those from the blank were mostly more negative than the measured ones.", "threshold_shift_of_all_cells_V": {"mean": -0.332, "standard_error": 0.071, "cells": 123, "mean_from_the_stack_with_no_layer": -0.061}, "r2SCAN": {"vacuum_step_hafnia_less_silica_eV": -0.371, "slab_gap_eV": 1.931, "highest_filled_state_shares": {"O": 0.94, "Si": 0.0, "Hf": 0.05, "Ta": 0.01, "Mo": 0.0}, "lowest_empty_state_shares": {"O": 0.37, "Si": 0.01, "Hf": 0.0, "Ta": 0.1, "Mo": 0.52}, "threshold_shift_V": -0.896, "largest_force_left_eV_per_angstrom": 0.102, "dopants": {"Mo": {"effective_coordination_number": 4.58, "oxygen_bond_angstrom": 1.823, "share_of_its_oxygens_on_Si": 0.2, "share_of_its_oxygens_on_Hf": 0.2}, "Ta": {"effective_coordination_number": 4.96, "oxygen_bond_angstrom": 1.933, "share_of_its_oxygens_on_Si": 0.29, "share_of_its_oxygens_on_Hf": 0.46}}, "Si_O_Si_bridges": 41, "oxygens_on_one_Si": 14, "O_O_bonds": 0}, "structure_from_the_learned_potentials": {"cell_angstrom": [10.5, 10.5, 30.0], "elements": "O O Si O O O O O O Si Si O Si Si Si O O O Si O O O Si O O O Si Si O O Si O O O Si O Si O O Si O O O O O Si O Si O Si Si O O Si Si Si O O O O O Si O O O O Si Si O O O O Hf O O Hf Hf O O Hf O O O Hf O O O O O O O O O Hf O O O Hf Hf O O Hf O Hf O O Hf O Hf O Hf O O O Hf O Hf Hf O O O O O Hf Hf O Hf Hf Hf Hf O O O O O O Hf O O O O Hf O O O Ta Mo O O O O O O O O Ta Ta O O O O O O Ta Ta Ta O O Mo O O O O", "tags": "01111011100000101111101111100001011011100010001001100011011011101101010121122121111122211211222211222111122221212111122222112112111111221122222211111111111111111111111111111", "positions_angstrom": [[4.499, 5.243, 8.089], [2.012, 3.082, 9.906], [7.486, 5.865, 12.789], [3.768, 8.177, 19.416], [2.432, 8.876, 11.842], [5.368, 9.921, 7.919], [7.944, 5.636, 11.243], [8.389, 8.0, 9.969], [6.773, 7.63, 15.5], [0.792, 3.009, 8.74], [7.914, 2.068, 6.465], [8.447, 5.785, 8.598], [2.76, 0.124, 5.725], [0.438, 2.083, 5.955], [7.728, 6.497, 9.87], [2.792, 8.955, 5.311], [0.729, 6.873, 13.462], [8.132, 1.965, 11.427], [9.853, 7.714, 13.42], [9.936, 8.513, 12.03], [4.518, 4.016, 14.666], [0.823, 3.657, 5.57], [3.619, 8.539, 10.783], [4.195, 4.545, 10.536], [5.92, 1.048, 9.92], [9.66, 0.045, 10.407], [0.037, 2.668, 13.648], [3.788, 9.513, 8.112], [1.086, 4.467, 8.021], [6.609, 2.054, 5.46], [2.963, 7.455, 6.142], [3.669, 7.043, 10.174], [4.731, 3.863, 5.835], [5.665, 8.318, 17.482], [4.617, 5.82, 9.613], [4.02, 1.155, 5.306], [1.395, 5.418, 13.276], [9.461, 8.737, 14.619], [5.066, 8.907, 11.515], [8.201, 5.135, 7.142], [9.337, 1.757, 5.712], [6.716, 5.608, 6.572], [0.072, 1.895, 12.236], [8.079, 3.522, 7.169], [2.84, 0.066, 7.344], [6.01, 0.874, 8.335], [6.114, 6.46, 9.688], [5.057, 2.26, 5.993], [9.622, 5.495, 6.371], [9.62, 1.621, 10.903], [2.819, 3.858, 11.124], [3.342, 8.028, 7.619], [1.396, 0.926, 5.265], [5.08, 5.308, 6.56], [2.9, 9.346, 13.323], [9.725, 8.838, 16.21], [7.493, 1.018, 7.656], [3.52, 0.346, 13.352], [6.166, 6.831, 12.795], [1.676, 6.366, 6.159], [1.941, 5.099, 11.781], [5.456, 8.257, 12.975], [10.019, 2.63, 9.694], [4.261, 6.503, 5.762], [3.416, 9.646, 9.656], [8.692, 6.622, 13.493], [0.707, 5.04, 6.508], [8.919, 9.184, 10.982], [0.707, 1.94, 7.537], [1.054, 2.063, 14.814], [5.08, 1.998, 7.606], [3.193, 2.918, 12.414], [8.991, 4.599, 23.196], [2.302, 9.53, 17.691], [7.081, 2.296, 18.791], [3.74, 2.012, 24.302], [7.24, 2.013, 24.304], [4.78, 0.212, 18.788], [5.489, 5.961, 24.677], [1.78, 8.767, 19.53], [0.205, 7.521, 19.117], [6.134, 9.44, 13.892], [6.607, 0.206, 16.482], [6.592, 0.843, 11.725], [0.236, 8.735, 22.92], [8.992, 3.156, 24.726], [3.739, 8.734, 22.917], [9.202, 3.06, 16.986], [7.619, 9.699, 11.774], [3.744, 6.013, 22.718], [4.156, 9.544, 15.803], [7.264, 4.518, 13.678], [7.234, 8.733, 22.919], [8.984, 9.847, 23.204], [7.238, 6.014, 22.718], [8.985, 0.713, 24.676], [1.992, 2.121, 20.434], [0.229, 6.056, 20.571], [5.487, 9.851, 23.206], [7.244, 3.484, 22.91], [1.989, 3.154, 24.72], [0.316, 0.944, 20.658], [1.913, 7.276, 20.923], [5.389, 1.83, 17.608], [0.205, 4.511, 19.07], [0.24, 6.015, 22.717], [5.492, 4.601, 23.195], [5.488, 0.716, 24.683], [0.236, 7.258, 24.306], [8.994, 10.137, 21.124], [3.738, 7.259, 24.306], [5.42, 10.082, 21.067], [8.984, 8.402, 24.731], [5.594, 2.111, 21.008], [8.774, 3.671, 19.037], [5.585, 7.505, 20.888], [8.993, 8.745, 19.492], [0.238, 2.011, 24.3], [1.987, 5.959, 24.673], [3.742, 3.483, 22.908], [1.988, 0.712, 24.673], [0.236, 0.764, 22.717], [2.043, 10.124, 21.018], [7.264, 1.085, 20.552], [7.234, 7.258, 24.308], [3.981, 2.604, 18.819], [2.216, 3.758, 19.134], [1.987, 9.846, 23.201], [7.159, 6.072, 20.636], [3.772, 6.342, 20.646], [5.476, 5.008, 21.065], [8.853, 4.743, 20.942], [0.119, 10.073, 19.224], [8.944, 7.295, 20.87], [3.745, 0.764, 22.719], [1.987, 8.402, 24.729], [3.979, 1.212, 20.516], [7.13, 7.514, 19.079], [7.235, 0.764, 22.72], [0.24, 3.484, 22.906], [5.485, 8.405, 24.735], [1.991, 4.598, 23.195], [8.988, 5.961, 24.675], [5.49, 3.158, 24.721], [0.569, 7.955, 16.405], [6.973, 6.676, 17.224], [5.884, 9.271, 15.814], [4.256, 1.717, 15.81], [1.121, 2.138, 17.78], [6.55, 3.024, 16.207], [9.143, 2.484, 14.519], [3.978, 8.11, 13.666], [8.155, 5.478, 16.174], [2.853, 4.132, 16.844], [3.249, 6.941, 16.388], [7.898, 3.818, 15.362], [0.016, 1.774, 16.431], [2.505, 5.428, 14.443], [7.282, 9.987, 19.272], [7.504, 5.201, 18.676], [3.354, 5.372, 19.021], [8.634, 8.279, 17.274], [5.415, 5.621, 16.752], [2.351, 8.537, 16.176], [5.58, 8.884, 19.498], [4.125, 2.082, 13.974], [0.268, 4.261, 13.564], [9.967, 10.471, 16.48], [3.769, 5.153, 15.837], [1.799, 9.314, 14.486], [9.158, 2.102, 20.304], [1.955, 4.755, 21.04], [5.797, 1.837, 13.284]]}, "structure_after_r2SCAN": {"cell_angstrom": [10.5, 10.5, 30.0], "elements": "O O Si O O O O O O Si Si O Si Si Si O O O Si O O O Si O O O Si Si O O Si O O O Si O Si O O Si O O O O O Si O Si O Si Si O O Si Si Si O O O O O Si O O O O Si Si O O O O Hf O O Hf Hf O O Hf O O O Hf O O O O O O O O O Hf O O O Hf Hf O O Hf O Hf O O Hf O Hf O Hf O O O Hf O Hf Hf O O O O O Hf Hf O Hf Hf Hf Hf O O O O O O Hf O O O O Hf O O O Ta Mo O O O O O O O O Ta Ta O O O O O O Ta Ta Ta O O Mo O O O O", "tags": "01111011100000101111101111100001011011100010001001100011011011101101010121122121111122211211222211222111122221212111122222112112111111221122222211111111111111111111111111111", "positions_angstrom": [[4.499, 5.243, 8.089], [2.036, 2.998, 9.853], [7.44, 5.575, 12.734], [3.761, 7.61, 19.294], [2.376, 8.692, 11.787], [5.368, 9.921, 7.919], [7.892, 5.399, 11.174], [8.318, 7.889, 10.051], [6.81, 7.194, 15.443], [0.792, 3.009, 8.74], [7.914, 2.068, 6.465], [8.447, 5.785, 8.598], [2.76, 0.124, 5.725], [0.438, 2.083, 5.955], [7.685, 6.388, 9.895], [2.792, 8.955, 5.311], [0.661, 6.637, 13.379], [8.194, 1.918, 11.409], [9.8, 7.507, 13.357], [9.911, 8.428, 12.038], [4.507, 3.762, 14.562], [0.823, 3.657, 5.57], [3.574, 8.388, 10.735], [4.216, 4.432, 10.527], [5.924, 1.042, 9.916], [9.605, -0.07, 10.334], [0.088, 2.405, 13.548], [3.788, 9.513, 8.112], [1.086, 4.467, 8.021], [6.609, 2.054, 5.46], [2.963, 7.455, 6.142], [3.563, 6.906, 10.099], [4.731, 3.863, 5.835], [5.674, 7.881, 17.389], [4.594, 5.732, 9.624], [4.02, 1.155, 5.306], [1.324, 5.177, 13.239], [9.436, 8.463, 14.604], [5.034, 8.606, 11.478], [8.201, 5.135, 7.142], [9.337, 1.757, 5.712], [6.716, 5.608, 6.572], [0.162, 1.664, 12.121], [8.079, 3.522, 7.169], [2.84, 0.066, 7.344], [6.01, 0.874, 8.335], [6.075, 6.395, 9.721], [5.057, 2.26, 5.993], [9.622, 5.495, 6.371], [9.648, 1.506, 10.833], [2.852, 3.707, 11.1], [3.342, 8.028, 7.619], [1.396, 0.926, 5.265], [5.08, 5.308, 6.56], [2.864, 9.114, 13.272], [9.765, 8.51, 16.183], [7.493, 1.018, 7.656], [3.546, 0.083, 13.257], [6.047, 6.451, 12.758], [1.676, 6.366, 6.159], [1.942, 4.903, 11.769], [5.376, 7.905, 12.915], [10.023, 2.575, 9.67], [4.261, 6.503, 5.762], [3.442, 9.572, 9.668], [8.604, 6.456, 13.362], [0.707, 5.04, 6.508], [8.885, 9.096, 10.998], [0.707, 1.94, 7.537], [1.152, 1.818, 14.669], [5.08, 1.998, 7.606], [3.246, 2.706, 12.327], [8.97, 3.986, 23.087], [2.372, 9.131, 17.655], [7.077, 1.78, 18.706], [3.718, 1.4, 24.193], [7.218, 1.4, 24.195], [4.81, -0.28, 18.694], [5.467, 5.349, 24.568], [1.773, 8.187, 19.423], [0.198, 6.948, 19.013], [6.142, 8.992, 13.858], [6.668, -0.201, 16.401], [6.646, 0.829, 11.697], [0.214, 8.123, 22.811], [8.971, 2.544, 24.617], [3.718, 8.122, 22.808], [9.214, 2.645, 16.869], [7.599, 9.664, 11.782], [3.722, 5.4, 22.609], [4.211, 9.215, 15.744], [7.329, 4.202, 13.592], [7.212, 8.121, 22.81], [8.963, 9.235, 23.094], [7.216, 5.402, 22.609], [8.964, 0.1, 24.567], [1.967, 1.534, 20.304], [0.218, 5.496, 20.469], [5.466, 9.239, 23.097], [7.222, 2.872, 22.801], [1.967, 2.542, 24.61], [0.312, 0.356, 20.558], [1.903, 6.707, 20.827], [5.397, 1.371, 17.55], [0.19, 3.98, 18.975], [0.218, 5.403, 22.608], [5.471, 3.988, 23.086], [5.467, 0.104, 24.574], [0.215, 6.646, 24.197], [8.997, 9.564, 21.015], [3.716, 6.646, 24.197], [5.36, 9.51, 20.969], [8.962, 7.79, 24.622], [5.596, 1.537, 20.914], [8.768, 3.142, 18.956], [5.588, 6.95, 20.79], [8.99, 8.192, 19.398], [0.216, 1.399, 24.191], [1.966, 5.347, 24.564], [3.72, 2.871, 22.799], [1.966, 0.1, 24.564], [0.214, 0.152, 22.608], [2.015, 9.528, 20.911], [7.277, 0.536, 20.464], [7.213, 6.646, 24.198], [3.983, 2.102, 18.744], [2.199, 3.214, 19.05], [1.966, 9.234, 23.092], [7.135, 5.504, 20.524], [3.777, 5.787, 20.553], [5.459, 4.44, 20.946], [8.822, 4.15, 20.838], [0.119, 9.5, 19.102], [8.926, 6.712, 20.755], [3.724, 0.152, 22.61], [1.966, 7.789, 24.62], [3.974, 0.662, 20.428], [7.112, 6.981, 18.971], [7.214, 0.152, 22.611], [0.218, 2.872, 22.797], [5.463, 7.793, 24.626], [1.97, 3.986, 23.086], [8.967, 5.349, 24.566], [5.469, 2.546, 24.612], [0.621, 7.635, 16.329], [6.951, 6.197, 17.122], [5.935, 8.859, 15.758], [4.241, 1.414, 15.739], [1.173, 1.75, 17.63], [6.571, 2.634, 16.116], [9.209, 2.106, 14.408], [3.886, 7.821, 13.598], [8.198, 5.067, 16.09], [2.816, 3.725, 16.739], [3.281, 6.595, 16.32], [7.93, 3.414, 15.278], [0.072, 1.426, 16.273], [2.383, 5.104, 14.442], [7.27, 9.441, 19.208], [7.51, 4.669, 18.57], [3.334, 4.837, 18.927], [8.676, 7.921, 17.222], [5.393, 5.197, 16.708], [2.411, 8.223, 16.102], [5.561, 8.347, 19.407], [4.099, 1.81, 13.934], [0.19, 4.013, 13.467], [10.028, 10.14, 16.414], [3.706, 4.801, 15.78], [1.801, 9.112, 14.469], [9.168, 1.522, 20.174], [1.938, 4.168, 20.938], [5.82, 1.604, 13.336]]}, "run_times": ["melt and quench of 2 cells with the learned potential PET-MAD, 64 runs (173 atoms): 2,261 to 5,002 s each on 4 vCPUs (AMD EPYC, Intel Xeon).", "r²SCAN relaxation, 128 runs (173 atoms): 143 to 1,154 s each on 16 vCPUs (AMD EPYC, Intel Xeon).", "HSE06 single point, 4 runs (173 atoms): 465 to 1,065 s each on 16 vCPUs (AMD EPYC, Intel Xeon)."]}